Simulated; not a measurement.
{"formula": "C16H28N6O18P4Zn2", "space_group": "P-1", "property": "relaxed structure and formation energy", "method": {"name": "r²SCAN+rVV10", "program": "dft", "known_error": "On molecular and organic crystals with hydrogen in our tests, none with a Hubbard U, it put 14 formation energies 0.1 eV per atom below their measured enthalpies, and made volumes 5% too small, on average. Its competing phases and elements may have used any of our builds. Put on one zero, their energies agreed within 0.13 meV per atom in nine of ten, but about one magnetic run in fifty ended in another state."}, "notes": ["The hull is built from a list of measured and predicted phases of these elements, in the same method. Most of those were relaxed by a learned potential and then loosely by DFT, which in a few left the potential's cell as it was.", "The formation energy leaves out zero-point energy, which matters with so much hydrogen, and in our tests those of compounds rich in N–H bonds lay 0.06 to 0.19 eV per atom below their measured enthalpies.", "An organic compound can lie far above the hull and still keep, since its bonds change only over high barriers.", "The groups are judged by their atoms' distances, and leave out bonds to metals.", "A label such as N1 counts that element's sites, in the structure's order.", "The formation energy is relative to N₂ molecules, H₂ molecules, hcp Zn, graphite, black P (measured enthalpies usually start from red P or else from white P, which lies higher) and O₂ molecules.", "Our list of phases has no other structure of this formula, so none was compared.", "The gap in r²SCAN+rVV10 is typically 20 to 30% too narrow, by our tests."], "structure": {"cell": {"a": 8.77, "b": 8.834, "c": 10.054, "alpha": 76.34, "beta": 71.02, "gamma": 68.49}, "sites": [["N", "2i", 0.0154, 0.1534, 0.2109], ["N", "2i", 0.1527, 0.0541, 0.0133], ["N", "2i", 0.447, 0.4946, 0.1501], ["H", "2i", 0.0345, 0.5916, 0.8675], ["H", "2i", 0.0272, 0.7671, 0.5983], ["H", "2i", 0.0394, 0.9662, 0.5874], ["H", "2i", 0.1104, 0.8934, 0.2098], ["H", "2i", 0.1388, 0.2804, 0.8733], ["H", "2i", 0.2196, 0.9658, 0.941], ["H", "2i", 0.2485, 0.5907, 0.0499], ["H", "2i", 0.2709, 0.3898, 0.1455], ["H", "2i", 0.3488, 0.5218, 0.6319], ["H", "2i", 0.3738, 0.389, 0.8776], ["H", "2i", 0.3842, 1.0167, 0.3607], ["H", "2i", 0.3747, 0.5469, 0.2435], ["H", "2i", 0.4619, 0.7229, 0.0359], ["H", "2i", 0.4686, 0.6193, 0.8248], ["Zn", "2i", 0.2854, 0.2586, 0.5373], ["C", "2i", 0.0229, 0.285, 0.1062], ["C", "2i", 0.0233, 0.4814, 0.4233], ["C", "2i", 0.0734, 0.8404, 0.6394], ["C", "2i", 0.095, 0.0152, 0.1518], ["C", "2i", 0.1089, 0.222, 0.9813], ["C", "2i", 0.2671, 0.7705, 0.6141], ["C", "2i", 0.3391, 0.4713, 0.074], ["C", "2i", 0.4505, 0.3981, 0.9397], ["P", "2i", 0.3407, 0.8951, 0.6903], ["P", "2i", 0.3624, 0.764, 0.4215], ["O", "2i", 0.0764, 0.4345, 0.6512], ["O", "2i", 0.1581, 0.3663, 0.3855], ["O", "2i", 0.2298, 0.073, 0.6675], ["O", "2i", 0.2772, 0.678, 0.3704], ["O", "2i", 0.3146, 0.8263, 0.847], ["O", "2i", 0.3192, 0.9481, 0.3502], ["O", "2i", 0.3153, 0.61, 0.6895], ["O", "2i", 0.4463, 0.3173, 0.6], ["O", "2i", 0.4702, 0.1323, 0.3826]], "relaxed_in": "r²SCAN+rVV10", "before_relaxation": {"source": "a measured one from the Crystallography Open Database", "space_group": "P-1", "cell": {"a": 8.901, "b": 8.969, "c": 10.109, "alpha": 76.63, "beta": 70.92, "gamma": 67.72}, "sites": [["N", "2i", 0.0109, 0.1528, 0.2128], ["N", "2i", 0.1516, 0.0533, 0.0166], ["N", "2i", 0.4503, 0.4979, 0.1491], ["H", "2i", 0.0242, 0.6102, 0.8768], ["H", "2i", 0.0446, 0.773, 0.599], ["H", "2i", 0.0479, 0.9492, 0.5868], ["H", "2i", 0.101, 0.9119, 0.2002], ["H", "2i", 0.135, 0.268, 0.902], ["H", "2i", 0.215, 0.97, 0.954], ["H", "2i", 0.2611, 0.5811, 0.0517], ["H", "2i", 0.2774, 0.4078, 0.1368], ["H", "2i", 0.3332, 0.5476, 0.6349], ["H", "2i", 0.3766, 0.3898, 0.894], ["H", "2i", 0.381, 0.9914, 0.364], ["H", "2i", 0.3858, 0.5453, 0.2274], ["H", "2i", 0.4781, 0.7069, 0.0319], ["H", "2i", 0.4806, 0.6, 0.8244], ["Zn", "2i", 0.2853, 0.2568, 0.5382], ["C", "2i", 0.0209, 0.2805, 0.1105], ["C", "2i", 0.0232, 0.4806, 0.4245], ["C", "2i", 0.0792, 0.8408, 0.6371], ["C", "2i", 0.0903, 0.0162, 0.1534], ["C", "2i", 0.1081, 0.2191, 0.9878], ["C", "2i", 0.2709, 0.7737, 0.612], ["C", "2i", 0.3406, 0.4766, 0.0753], ["C", "2i", 0.4478, 0.4007, 0.9437], ["P", "2i", 0.342, 0.896, 0.6892], ["P", "2i", 0.3667, 0.7677, 0.42], ["O", "2i", 0.0751, 0.4356, 0.6499], ["O", "2i", 0.1568, 0.365, 0.3876], ["O", "2i", 0.2329, 0.0715, 0.6649], ["O", "2i", 0.2844, 0.6838, 0.3686], ["O", "2i", 0.3135, 0.8313, 0.8441], ["O", "2i", 0.3204, 0.9491, 0.3515], ["O", "2i", 0.322, 0.6139, 0.6843], ["O", "2i", 0.4446, 0.3121, 0.6023], ["O", "2i", 0.471, 0.1343, 0.3815]]}}, "values": {"formation_energy_eV_per_atom": -0.784, "energy_above_hull_meV_per_atom": 198, "cohesive_energy_eV_per_atom": 4.65, "band_gap_eV": 4.05, "gap_is_direct": false, "least_direct_gap_eV": 4.07, "density_g_per_cm3": 2.07, "volume_Å3_per_atom": 9.18, "magnetic_order": "none", "covalent_groups_of_non_metals_per_formula_unit": {"C5H8N2O7P2": 2, "C4H12N2": 1, "C2O4": 1}, "dimensions_of_bonding": 1, "is_polar": false, "nearest_neighbours_Å": {"H–O": 0.98, "N–H": 1.04, "H–C": 1.08, "C–O": 1.25, "N–C": 1.33, "P–O": 1.5, "Zn–O": 1.95}, "neighbours": {"N1": "3 C (1 at 1.33, 1 at 1.38 and 1 at 1.46 Å)", "N2": "1 H at 1.07 Å and 2 C at 1.33 and 1.37 Å (C–N–C 109°)", "N3": "2 H at 1.04 and 1.05 Å (109° apart) and 2 C at 1.49 Å (C–N–C 112°)", "H1, H2, H3, H4, H5, H7, H8, H10 and H13": "1 C at 1.08 to 1.09 Å", "H6 and H12": "1 N at 1.05 to 1.07 Å, facing 1 O at 1.55 to 1.72 Å (N–H···O 164 to 175°)", "H9 and H11": "1 O at 0.98 to 1.01 Å, facing 1 O at 1.56 to 1.75 Å (O–H···O 152 to 175°)", "H14": "1 N at 1.04 Å, facing 1 O at 1.84 Å (N–H···O 159°)", "Zn": "5 O at 1.95 to 2.11 Å", "C1 and C5": "1 H at 1.08 Å, 1 C at 1.36 Å and 1 N at 1.37 to 1.38 Å (C–C–N 107°)", "C2": "2 O at 1.25 and 1.26 Å (126° apart) and 1 C at 1.54 Å", "C3, C7 and C8": "2 H at 1.09 Å (110° apart), 1 N at 1.46 to 1.49 Å and 1 C at 1.51 to 1.54 Å (N–C–C 109 to 112°)", "C4": "1 H at 1.08 Å and 2 N at 1.33 Å (N–C–N 109°)", "C6": "1 O at 1.42 Å, 1 C at 1.54 Å (O–C–C 111°) and 2 P at 1.85 and 1.86 Å", "P1 and P2": "3 O at 1.50 to 1.57 Å and 1 C at 1.85 to 1.86 Å", "O1 and O2": "1 C at 1.25 to 1.26 Å and 1 Zn at 2.03 to 2.11 Å (C–O–Zn 111 to 114°)", "O3, O8 and O9": "1 P at 1.52 to 1.53 Å and 1 Zn at 1.95 to 2.04 Å (P–O–Zn 129 to 138°)", "O4 and O5": "1 P at 1.50 to 1.52 Å", "O6": "1 H at 1.01 Å and 1 P at 1.57 Å", "O7": "1 H at 0.98 Å and 1 C at 1.42 Å"}, "lowest_mixture_of_other_formulas": [{"formula": "(NH4)2HPO4", "space_group": "P2_1/c", "share_of_atoms": 0.351, "formation_energy_eV_per_atom": -1.097, "structure_is_from": "the Materials Project"}, {"formula": "NH4ZnPO4", "space_group": "P6_3", "share_of_atoms": 0.269, "formation_energy_eV_per_atom": -1.46}, {"formula": "C", "share_of_atoms": 0.209}, {"formula": "NH4H2PO4", "space_group": "Fdd2", "share_of_atoms": 0.071, "formation_energy_eV_per_atom": -1.296, "structure_is_from": "the Materials Project"}, {"formula": "NH4HCO3", "space_group": "Pccn", "share_of_atoms": 0.068, "formation_energy_eV_per_atom": -0.965, "structure_is_from": "the Materials Project"}, {"formula": "Zn3(PO4)2·8H2O", "space_group": "C2/m", "share_of_atoms": 0.031, "formation_energy_eV_per_atom": -1.472, "structure_is_by_analogy": true}], "energy_above_that_mixture_meV_per_atom": 198}, "measured": ["Measured at an unlisted temperature: a = 8.901 Å, b = 8.969 Å, c = 10.109 Å, α = 76.63°, β = 70.92° and γ = 67.72° (Zhang et al., Dalton transactions, 2014; COD 7029273). The relaxed volume is 3.0% smaller. In the measured cell, the relaxed fractional coordinates put every atom but H within 0.10 Å of its measured place, and every H within 0.29 Å. A measured place of H is often rough, above all where it was found with X-rays, which hardly see H and put it too near the atom that it is bonded to."], "notes_on_the_results": {"notes": ["DFT reaches this structure both by itself and after a learned potential has taken the relaxation's first steps. No distortion of lower symmetry was looked for, except any that an order of spins or orbitals brings, so the crystal may be unstable against one.", "Through its 5 O, Zn shares corners with 3 P. Through its 3 O, P1 shares corners with 2 Zn. Through its 3 O, P2 shares a corner with 1 Zn. That count leaves out N and C.", "The strongest bonds, judged by their lengths, form chains and separate C₄H₁₂N₂ groups, and the shortest contact between those is H–O at 1.55 Å. That joins two of one kind of part, and not parts of different kinds. Between atoms other than H it is N–O at 2.61 Å.", "No moments survive from a start with parallel spins.", "The band gap is indirect, from the zone-boundary point k = (0, 0.5, 0.5) to the zone-boundary point k = (0, 0, 0.5). The least direct gap lies at the zone-boundary point k = (0, 0.5, 0.5). Here k is in the reciprocal axes of the conventional cell."]}, "run_times": {"relaxation_and_ground_state": ["The learned potential PET-MAD, first guess at the structure, which DFT may not use (74 atoms): 28 s on 4 vCPUs (Intel Xeon).", "r²SCAN+rVV10 single point, 2 runs (74 atoms, 18 k-points, spin-polarised): 24 s each on 16 vCPUs (AMD EPYC).", "r²SCAN+rVV10 relaxation, 3 runs (74 atoms): from 33 s (12 k-points, 12 steps) to 52 s (80 k-points, 2 steps) on 16 vCPUs (AMD EPYC), summing to 2.2 min.", "r²SCAN+rVV10 single point with band energies, 2 runs (74 atoms, 18 k-points): 19 s (bands at 31 k-points) and 36 s (bands at 68 k-points) on 16 vCPUs (AMD EPYC).", "Together these used 65 vCPU-minutes."]}}